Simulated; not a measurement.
{"formula": "Ba8PtAu2", "space_group": "C2/m", "property": "Mössbauer parameters", "of": {"nucleus": "197Au"}, "method": {"name": "r²SCAN", "program": "dft", "known_error": "Those of linear gold(I) were 11 to 38% too small, and those of square-planar gold(III) up to 1.9 mm/s off, most of all where the measured one is near zero."}, "notes": ["Spin–orbit coupling is left out, which can move the gradients at and beside Pt and Au. In our tests it moved some heavy elements' by next to nothing, and Bi's in Bi₂Se₃ by over half.", "The line was fitted to shifts from −1.47 to +2.45 mm/s, so one outside that range may be further off."], "structure": {"cell": {"a": 13.994, "b": 10.21, "c": 7.926, "beta": 108.41}, "sites": [["Ba", "4i", 0.1355, 0, 0.7549], ["Ba", "4i", 0.4249, 0, 0.2409], ["Ba", "8j", 0.1435, 0.2045, 0.2501], ["Pt", "2a", 0, 0, 0], ["Au", "4i", 0.3111, 0, 0.5445]], "relaxed_in": "r²SCAN", "starting_structure": "a calculated one from the Alexandria database"}, "values": {"sites": {"Au": {"isomer_shift_mm_per_s": null, "quadrupole_splitting_mm_per_s": -0.8, "Vzz_1e21_V_per_m2": -7.34, "asymmetry": 0.41, "Vzz_axis": "at 75° to its shortest bond (to Ba)"}}}, "ground_state": {"method": "r²SCAN", "program": "dft", "energy_above_hull_meV_per_atom": 25, "magnetic_order": "none", "kind_of_order_is_decided_in_this_method": false}, "notes_on_the_results": {"notes": ["The parameters are for atoms at rest. Velocities are for the γ ray of 77.3 keV. The splitting has the sign of eQVzz, for the ground level's tabulated quadrupole moment Q of +547 mb (Stone, IAEA, INDC(NDS)-0833, 2021).", "At Au the isomer shift comes out as +7.67 mm/s.", "By Löwdin's projections in the DFT code, Au's d orbitals hold 9.70 electrons, and dxy + dx²−y² − (dxz + dyz)/2 − dz² is 0.00, with z along the axis of Vzz. These counts move charge from anions to cations, so they compare only between sites with like neighbours, and to about 0.03 electron. A positive imbalance makes Vzz more positive, but uneven p orbitals, which aren't counted, often outweigh it.", "The isomer shift is against a source in Pt, from the density at the nucleus by a straight line that is fitted to the measured shifts of 12 sites. It misses those by nearly a fifth of their range, so the shift isn't given as a value."]}, "run_times": {"this_property": ["r²SCAN single point with electric field gradients (11 atoms, 384 k-points): 2.3 min on 4 vCPUs (Intel Xeon).", "r²SCAN single point with electric field gradients on a coarser k-mesh as a check (11 atoms, 175 k-points): 3.8 min on 4 vCPUs (Intel Xeon).", "r²SCAN single point (11 atoms, 175 k-points): 25 s on 16 vCPUs (AMD EPYC).", "Together these used 31 vCPU-minutes."]}}